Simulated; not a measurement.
{"formula": "Ta", "space_group": "Im-3m", "property": "sound speeds, the Debye temperature, and rough estimates of the thermal conductivity", "method": {"name": "Christoffel's equation for sound, starting from the crystal as relaxed in BEEF-vdW", "program": "VASP 6.6.1", "run_in": "BEEF-vdW", "by_quantity": ["Debye temperature, longitudinal speed of sound, transverse speed of sound: BEEF-vdW, from the elastic constants"], "in_general": "The elastic constants, from strained cells in the ground state's own method, give the speeds and the Debye temperature. Cahill's model gives the conductivity of a glass, and Slack's formula a rough one for the crystal, with no scattering calculated and the anharmonicity guessed from Poisson's ratio. In our test on 51 measured crystals, with r²SCAN's elastic constants, Slack's was typically off by a factor of 2.6, either way. The ground state's own program gives the stresses. Our own scripts fit the elastic constants to them, and apply the published formulas."}, "structure": {"cell": {"a": 3.323}, "sites": [["Ta", "2a", 0, 0, 0]], "relaxed_in": "BEEF-vdW", "starting_structure": "a measured one from the Crystallography Open Database"}, "values": {"longitudinal_sound_speed_of_a_polycrystal_in_km/s": 4.16, "shear_sound_speed_of_a_polycrystal_in_km/s": 1.98, "Debye_mean_of_the_sound_speeds_in_km/s": 2.22, "highest_sound_speed_in_any_direction_in_km/s": 4.31, "lowest_sound_speed_in_any_direction_in_km/s": 1.68, "acoustic_impedance_of_a_polycrystal_in_MRayl": 68.1, "Debye_temperature_from_the_elastic_constants_in_K": 251, "least_lattice_thermal_conductivity_at_300_K_by_Cahill's_model_in_W/(m_K)": 0.61, "lattice_thermal_conductivity_at_300_K_by_Slack's_formula_in_W/(m_K)": null}, "notes_on_the_results": {"notes": ["Sound, from the elastic constants by VASP's BEEF-vdW: in a polycrystal 4.16 km/s lengthwise and 1.98 in shear, from a bulk modulus of 197 GPa, a shear modulus of 64.4 GPa and a density of 16.38 g/cm³. Its acoustic impedance is 68.1 MRayl.", "The three waves' speeds in km/s are 3.98, 2.21 and 2.21 along a. Over all directions they range from 1.68 to 4.31.", "Debye temperature: 251 K, from a mean speed of 2.22 km/s, which is over the single crystal's directions and weights the slowest waves most.", "Cahill's model gives 0.61 W/(m K) at 300 K for the conductivity that its lattice would have as a glass, which is roughly the least that it could have.", "In BEEF-vdW it is a metal, whose electrons carry and scatter heat, so Slack's estimate is left out."]}, "run_times": {"this_calculation": ["The learned potential PET-OMat, finite-difference Hessian to precondition DFT's relaxation, 2 runs (1 atom): 1 s each on 4 vCPUs (AMD EPYC).", "VASP, BEEF-vdW relaxation in a fixed cell for the elastic constants, 2 runs (1 atom, 28×28×28 k-mesh, 1 step): 90 s to 1.7 min each on 16 vCPUs.", "Together these used 52 vCPU-minutes."]}}